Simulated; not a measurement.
{"formula": "KAg2PS4", "space_group": "I-42m", "property": "electronic permittivity and Born charges", "method": {"name": "HSE06 perturbation theory, with the ions held, on the structure from r²SCAN", "program": "dft", "known_error": "In our tests of HSE06 on 19 crystals without moments, the electronic permittivity was typically 2% from the measured one, and at worst 35% too low."}, "notes": ["The indices and the reflectance, at normal incidence, hold well below the gap and above the vibrations, and the polarisability is by Clausius and Mossotti's relation. A single permittivity is a mean over directions, and the single index and the reflectance follow from the mean electronic permittivity. The principal indices are listed lowest first, and the birefringence is their spread.", "Tensors have x along a and y in the plane of a and b, and a Born tensor is that of the atom at its site's listed position, with a row for each direction of the field.", "The structure's stability wasn't tested in HSE06.", "The remaining notes are on the crystal's structure and ground state.", "r²SCAN puts Cu's and Ag's filled d levels too high, so such a compound's gap is typically 0.6 to 1.1 eV too narrow, and can close."], "values": {"electronic_permittivity": 4.97, "refractive_index": 2.23, "principal_refractive_indices": [2.138, 2.272, 2.272], "birefringence": 0.134, "reflectance_below_the_gap": 0.145, "electronic_polarisability_Å3_per_formula_unit": 24.7, "electronic_permittivity_tensor": [[5.16, 0, 0], [0, 5.16, 0], [0, 0, 4.57]], "born_charges_e": [{"site": "K", "mean": 1.27, "tensor": [[1.25, 0, 0], [0, 1.25, 0], [0, 0, 1.32]]}, {"site": "Ag", "mean": 1.17, "tensor": [[1.32, 0.01, 0], [-0.01, 1.32, 0], [0, 0, 0.86]]}, {"site": "P", "mean": 2.88, "tensor": [[2.64, 0, 0], [0, 2.64, 0], [0, 0, 3.36]]}, {"site": "S", "mean": -1.62, "tensor": [[-1.63, -0.38, 0.43], [-0.38, -1.63, 0.43], [0.54, 0.54, -1.6]]}]}, "structure": {"cell": {"a": 6.632, "c": 8.247}, "sites": [["K", "2a", 0, 0, 0], ["Ag", "4d", 0, 0.5, 0.25], ["P", "2b", 0, 0, 0.5], ["S", "8i", 0.1813, 0.1813, 0.3601]], "relaxed_in": "r²SCAN", "starting_structure": "a measured one from the Crystallography Open Database"}, "ground_state": {"method": "r²SCAN", "program": "dft", "energy_above_hull_meV_per_atom": 0, "magnetic_order": "none"}, "run_times": {"this_property": ["HSE06 single point (8 atoms, 3×3×3 k-mesh): 10 s on 16 vCPUs (AMD EPYC).", "HSE06 DFPT permittivity and Born charges with their ground state (8 atoms, 3×3×3 k-mesh, further k-points of its own for the field's response): 34 s on 16 vCPUs (AMD EPYC).", "Together these used 12 vCPU-minutes."]}}